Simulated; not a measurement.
{"formula": "Sc2CoNiIn4", "space_group": "Amm2", "property": "altermagnetism and spin splitting", "method": {"name": "r²SCAN", "program": "dft", "known_error": "Its classing of a given order agreed with a second analysis for all 137 antiferromagnets in our tests, so it is as sure as the calculated order and structure."}, "notes": ["The remaining notes are on the crystal's structure and ground state.", "r²SCAN puts the magnetic metals Cr, Fe and Co too low in energy beside many of their compounds, so one that has been made can seem unstable, most of all where that element is among its competing phases.", "r²SCAN can give a metal moments that are too large, or that the real one lacks, and can choose the wrong order."], "caution": "The crystal's structure or ground state is in some doubt; see the notes after the results.", "structure": {"cell": {"a": 7.311, "b": 4.156, "c": 10.016}, "sites": [["Sc", "2a", 0, 0, 0], ["Sc", "2b", 0.5, 0, 0.1397], ["Co", "2a", 0, 0, 0.2868], ["Ni", "2b", 0.5, 0, 0.8587], ["In", "4c", 0.2025, 0, 0.7131], ["In", "4c", 0.2995, 0, 0.43]], "relaxed_in": "r²SCAN", "starting_structure": "a calculated one from the Open Quantum Materials Database"}, "values": {"is_altermagnet": false, "largest_spin_moment_within_a_sphere_μB": 1.0}, "ground_state": {"method": "r²SCAN", "program": "dft", "energy_above_hull_meV_per_atom": 75, "magnetic_order": "antiferromagnetic"}, "notes_on_the_results": {"notes": ["In the calculated order, spins are opposed in all of the Co–Co pairs at 4.16 Å and in half at 5.42 Å. The real crystal's pattern can be another.", "It isn't an altermagnet, since a translation takes one spin's atoms to the other's, which makes the two spins' bands the same at every k-point. None of the orders that were searched is one.", "The remaining notes are on the crystal's structure and ground state.", "Started from a learned potential's guess instead, DFT relaxes the crystal into another form, with space group Amm2 and 19.01 Å³ per atom, which is 6 meV per atom lower, and which the energy above the hull doesn't count."]}}